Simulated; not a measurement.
{"formula": "MnPS3", "space_group": "C2/m", "property": "lattice thermal conductivity", "of": {"temperature_K": 600}, "method": {"name": "the phonons' Boltzmann equation with three-phonon, four-phonon and isotope scattering but none by spins, and wave-like tunnelling between branches, on forces from r²SCAN+rVV10", "program": "The DFT code, phono3py 4.13 and FourPhonon 1.3, with our own scripts for the force constants", "known_error": "In our test of r²SCAN+rVV10 near 300 K on 14 crystals of layers or chains, and none of molecules, it was typically a factor of 1.4 from the measured value, and mostly too high. None of those was a metal or a magnet, or held hydrogen."}, "notes": ["The crystal is taken as perfectly ordered, and any mixing of its elements on one kind of site, as in a solid solution, would usually lower the conductivity, and greatly if their masses differ widely.", "The conductivity is a mean over directions, for the perfect lattice as it is at 0 K, whether or not that survives to this temperature.", "The force constants were fitted to the forces in 142 randomly displaced supercells, with Born charges found by perturbation theory with PBEsol+U, on the crystal as relaxed in that, with a U of 3.9 eV on Mn.", "Across weak bonds the value is the least sure: in three layered crystals, other random supercells moved it by 11 to 24%, and the ratio of the best direction to the worst by up to 37%.", "The forces are those of the antiferromagnetic state that was calculated, at 0 K. Heat that the spins carry is left out, and so is their scattering of phonons. That scattering would lower the lattice's part, above all where the spins are disordered. In our test at 300 K, MnF₂, MnO and MnTe, and NiO and Fe₂O₃ with a U, came out at 0.7 to 1.4 times their measured conductivities, but Cr₂O₃ at 3.4 times.", "The strongest bonds set the cubic forces' share, which says little of a loosely held atom.", "The carriers' medians are weighted by the heat that each mode carries, and that of the free path needn't be the product of the other two. These medians follow whichever modes still carry the heat, so more scattering can raise them.", "The carriers' speed along a direction is only its part that way, and the figures that name no direction are of the mean.", "Branches are counted from the lowest at each wavevector.", "The phonons' mesh has 990 wavevectors, and a listed mode's share of the heat is that of all its equivalent wavevectors together. The modes nearest Γ also stand for the longer waves that the mesh misses, so their shares, and those of the lowest frequencies, depend on the mesh.", "Tunnelling between branches is in the conductivity, and is left out of the shares of the heat and of the medians.", "The grains' walls are taken to scatter every phonon. The values by axis within one grain have the bulk crystal's tunnelling.", "An element's sites are numbered in the order in which the structure lists them.", "The heat capacity and the diffusivity too are the vibrations' alone.", "Wavevectors q are in the reciprocal axes of the conventional cell.", "The remaining notes are on the crystal's structure and ground state.", "Without a U, the gap in r²SCAN+rVV10 of a compound with moments on an open d shell can be several times too narrow.", "r²SCAN+rVV10 can choose the wrong magnetic order, or give one to a crystal that really has none."], "caution": "Some of these results are doubtful; see the notes after them.", "values": {"conductivity_W_per_m_K": 2.4, "conductivity_by_axis_W_per_m_K": {"a": 3.3, "b": 3.0, "c": 1.2}, "principal_conductivities_W_per_m_K": [0.99, 3.0, 3.3], "isotopically_pure_conductivity_W_per_m_K": 2.4, "conductivity_in_100_nm_grains_W_per_m_K": 1.8, "conductivity_by_axis_within_one_100_nm_grain_W_per_m_K": {"a": 2.5, "b": 2.4, "c": 0.8}, "frequency_below_which_heat_is_carried_in_100_nm_grains_cm-1": {"50%": 52, "90%": 109}, "percent_of_heat_by_the_lowest_three_branches_in_100_nm_grains": 78, "lattice_thermal_diffusivity_mm2_per_s": 1.2, "isochoric_heat_capacity_MJ_per_m3_K": 1.94, "heat_carriers": {"median_free_path_nm": 24, "median_speed_km_per_s": 3.2, "median_lifetime_ps": 7.8, "percent_of_heat_capacity_that_carries_half_the_heat": 0.73}, "heat_carriers_along_the_best_direction": {"median_speed_km_per_s": 3.0, "median_lifetime_ps": 6.2, "percent_of_heat_capacity_that_carries_half_the_heat": 0.45}, "heat_carriers_along_the_worst_direction": {"median_speed_km_per_s": 2.1, "median_lifetime_ps": 26, "percent_of_heat_capacity_that_carries_half_the_heat": 0.08}, "frequency_below_which_heat_is_carried_cm-1": {"50%": 47, "90%": 104}, "percent_of_heat_by_frequency_cm-1": {"0 to 20": 8, "20 to 40": 33, "40 to 60": 25, "60 to 80": 15, "80 to 100": 7, "100 to 120": 5, "120 to 140": 2, "over 140": 4}, "percent_of_heat_by_branch": {"1": 25, "2": 27, "3": 31, "4": 9, "5": 1, "6": 1, "7 to 30": 6}, "modes_that_carry_the_most_heat": [{"branch": 3, "at": "q = (1/11, 0, 0)", "equivalent_wavevectors": 2, "frequency_cm-1": 30, "speed_km_per_s": 5.9, "lifetime_ps": 23, "percent_of_heat": 2.4}, {"branch": 3, "at": "q = (0, 1/5, 1/9)", "equivalent_wavevectors": 4, "frequency_cm-1": 40, "speed_km_per_s": 5.5, "lifetime_ps": 12, "percent_of_heat": 2.3}, {"branch": 3, "at": "q = (1/11, 0, −1/9)", "equivalent_wavevectors": 2, "frequency_cm-1": 31, "speed_km_per_s": 5.7, "lifetime_ps": 19, "percent_of_heat": 2.0}, {"branch": 1, "at": "q = (1/11, 0, −1/9)", "equivalent_wavevectors": 2, "frequency_cm-1": 17, "speed_km_per_s": 2.9, "lifetime_ps": 69, "percent_of_heat": 1.9}, {"branch": 3, "at": "q = (0, 0, 1/9)", "equivalent_wavevectors": 2, "frequency_cm-1": 20, "speed_km_per_s": 3.3, "lifetime_ps": 51, "percent_of_heat": 1.8}, {"branch": 3, "at": "q = (1/11, 1/5, −1/9)", "equivalent_wavevectors": 4, "frequency_cm-1": 49, "speed_km_per_s": 5.6, "lifetime_ps": 10.0, "percent_of_heat": 1.8}, {"branch": 3, "at": "q = (0, 1/5, 0)", "equivalent_wavevectors": 2, "frequency_cm-1": 38, "speed_km_per_s": 5.8, "lifetime_ps": 14, "percent_of_heat": 1.8}, {"branch": 3, "at": "q = (1/11, 0, 1/9)", "equivalent_wavevectors": 2, "frequency_cm-1": 33, "speed_km_per_s": 5.2, "lifetime_ps": 26, "percent_of_heat": 1.8}], "heat_capacity_weighted_anharmonic_linewidth_percent_of_frequency": 4.4, "cubic_forces_at_classical_thermal_displacements_percent_of_harmonic": 23, "four_phonon_percent_of_heat_carrying_phonons_scattering": 13, "tunnelling_percent_of_conductivity": 9}, "structure": {"cell": {"a": 6.03, "b": 10.45, "c": 6.781, "beta": 107.02}, "sites": [["Mn", "4g", 0, 0.1673, 0], ["P", "4i", 0.4438, 0, 0.8305], ["S", "4i", 0.2558, 0, 0.248], ["S", "8j", 0.2449, 0.3373, 0.2497]], "relaxed_in": "r²SCAN+rVV10", "starting_structure": "a calculated one from the Materials Project"}, "ground_state": {"method": "r²SCAN+rVV10", "program": "dft", "energy_above_hull_meV_per_atom": 0, "magnetic_order": "antiferromagnetic"}, "notes_on_the_results": {"notes": ["The direction of the lowest principal value lies 2° from the normal to a and b.", "The conductivity would be 19% higher without four-phonon scattering, and 1% lower in the relaxation-time approximation.", "Our own correction for the longest sound waves, which phono3py's mesh samples poorly, gives 11% of the conductivity.", "Tunnelling isn't calculated again for the mean values without four-phonon scattering, with one isotope of each element and in grains, but is held at 0.22 W/(m K).", "By the fitted force constants, the lowest optical mode at Γ is 77 cm⁻¹, with 68% of its kinetic energy on Mn and 32% on S (22% on S2); and the lowest mode of the waves that double the cell, at q = (0, 0, 1/2), is 28 cm⁻¹, moving the atoms mostly along b, with 51% of its kinetic energy on S (34% on S2 and 17% on S1), 32% on Mn and 17% on P. Under 40 cm⁻¹ the fit can be off by tens of cm⁻¹, and can hide a weak instability.", "At 600 K its phonons are strongly damped. Heat then also shifts their frequencies, which is left out, and can change the value by a third or more.", "A separate calculation of its harmonic spectrum, by frozen waves, found no imaginary mode at its own wavevectors."]}, "run_times": {"this_property": ["Drawing of randomly displaced supercells: 2 s on 4 vCPUs (AMD EPYC).", "r²SCAN+rVV10 single point, 146 runs (spin-polarised): from 8 s (30 atoms, 2×2×2 k-mesh) to 43 s (50 atoms, 12 k-points) on 16 vCPUs (AMD EPYC), summing to 40 min.", "PBEsol+U single point (10 atoms, 48 k-points, spin-polarised): 13 s on 4 vCPUs (AMD EPYC).", "PBEsol+U relaxation (10 atoms, 48 k-points, spin-polarised, 9 steps): 49 s on 4 vCPUs (AMD EPYC).", "PBEsol+U relaxation (10 atoms, 180 k-points, spin-polarised, 2 steps): 10 s on 16 vCPUs (AMD EPYC).", "PBEsol+U single point with band energies, 2 runs (10 atoms, 180 k-points, spin-polarised): 15 s (bands at 33 k-points) and 20 s (bands at 99 k-points) on 16 vCPUs (AMD EPYC).", "PBEsol+U single point with band energies (10 atoms, 180 k-points, bands at 11 k-points, spin-polarised): 38 s on 4 vCPUs (AMD EPYC).", "PBEsol+U DFPT permittivity and Born charges with their ground state (10 atoms, 80 k-points, 96-point k-mesh for the field's response in a reduced basis, 576-point k-mesh for the sum of the electric susceptibility, spin-polarised): 2.5 min on 16 vCPUs (AMD EPYC).", "phono3py and FourPhonon, phonon Boltzmann transport with three-phonon scattering and randomly sampled four-phonon processes, after a fit of force constants to given forces (10 atoms, 990 three-phonon q-points): 3.9 min on 16 vCPUs (Intel Xeon).", "Together these used 13 vCPU-hours."]}}